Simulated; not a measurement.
{"formula": "Ti4ZnIn3", "space_group": "P4/mmm", "property": "relaxed structure and formation energy", "method": {"name": "r²SCAN", "program": "dft", "known_error": "On alloys and other crystals with few anions or none in our tests, it missed measured formation enthalpies by 0.05 eV per atom and volumes by 1.5% on average. Its competing phases and elements may have used one too. Put on one zero, their energies agreed within 0.13 meV per atom in nine of ten, but about one magnetic run in fifty ended in another state."}, "notes": ["A learned potential took the relaxation's first steps, and DFT finished it. No distortion of lower symmetry was looked for, except any that an order of spins or orbitals brings, so the crystal may be unstable against one.", "The hull is built from a list of measured and predicted phases of these elements, in the same method. Most of those were relaxed by a learned potential and then loosely by DFT, which in a few left the potential's cell as it was.", "In our tests the cohesive energies of 22 transition metals missed by 0.4 eV per atom on average, and a compound carries its elements' errors in proportion.", "The states at the Fermi level are averaged over about 0.1 eV.", "A label such as Ti1 counts that element's sites, in the structure's order.", "The formation energy is relative to ω-Ti (lower in r²SCAN than its usual form), hcp Zn and tetragonal In.", "Our list of phases has no other structure of this formula, so none was compared.", "r²SCAN can give a metal moments that are too large, or that the real one lacks, and can choose the wrong order."], "structure": {"cell": {"a": 2.952, "c": 16.686}, "sites": [["Ti", "2g", 0, 0, 0.1093], ["Ti", "2g", 0, 0, 0.3714], ["Zn", "1c", 0.5, 0.5, 0], ["In", "1d", 0.5, 0.5, 0.5], ["In", "2h", 0.5, 0.5, 0.2416]], "relaxed_in": "r²SCAN", "before_relaxation": {"source": "a calculated one from the Alexandria database", "space_group": "P4/mmm", "cell": {"a": 2.96, "c": 16.709}, "sites": [["Ti", "2g", 0, 0, 0.1088], ["Ti", "2g", 0, 0, 0.3706], ["Zn", "1c", 0.5, 0.5, 0], ["In", "1d", 0.5, 0.5, 0.5], ["In", "2h", 0.5, 0.5, 0.2404]]}}, "values": {"formation_energy_eV_per_atom": -0.257, "energy_above_hull_meV_per_atom": 16, "cohesive_energy_eV_per_atom": 3.68, "band_gap_eV": 0.0, "states_at_fermi_level_per_eV_per_atom": 0.48, "unenhanced_sommerfeld_coefficient_mJ_per_K2_per_mol_of_atoms": 1.13, "density_g_per_cm3": 6.87, "volume_Å3_per_atom": 18.17, "magnetic_order": "antiferromagnetic", "kind_of_order_is_decided_in_this_method": true, "net_moment_μB_per_formula_unit": 0.0, "dimensions_of_bonding": 3, "is_polar": false, "nearest_neighbours_Å": {"Ti–Zn": 2.77, "In–In": 2.95, "Ti–Ti": 2.95}, "neighbours": {"Ti1": "4 Zn at 2.77 Å, 4 Ti at 2.95 Å and 4 In at 3.04 Å [cuboctahedron]", "Ti2": "4 Ti at 2.95 Å and 8 In (4 at 2.99 and 4 at 3.01 Å) [cuboctahedron]", "Zn": "8 Ti at 2.77 Å and 4 Zn at 2.95 Å [cuboctahedron]", "In1": "4 In at 2.95 Å and 8 Ti at 2.99 Å [cuboctahedron]", "In2": "4 In at 2.95 Å and 8 Ti (4 at 3.01 and 4 at 3.04 Å) [cuboctahedron]"}, "lowest_mixture_of_other_formulas": [{"formula": "TiIn", "space_group": "P4/mmm", "share_of_atoms": 0.5, "formation_energy_eV_per_atom": -0.263, "structure_is_from": "the Materials Project"}, {"formula": "Ti2ZnIn", "space_group": "P4/mmm", "share_of_atoms": 0.5, "formation_energy_eV_per_atom": -0.283, "structure_is_from": "Alexandria"}], "energy_above_that_mixture_meV_per_atom": 16}, "notes_on_the_results": {"notes": ["The relaxed crystal is itself among the listed phases, one from Alexandria."]}, "run_times": {"relaxation_and_ground_state": ["The learned potential PET-MAD, first guess at the structure, which DFT may not use (8 atoms): 14 s on 4 vCPUs (AMD EPYC).", "r²SCAN single point, 15 runs: from 5 s (8 atoms, 288 k-points, light settings) to 85 s (32 atoms, 72 k-points, spin-polarised, light settings) on 4 vCPUs, summing to 6.8 min.", "r²SCAN single point, 2 runs (16 atoms, spin-polarised): 12 s (144 k-points, light settings) and 17 s (288 k-points) on 16 vCPUs (AMD EPYC).", "r²SCAN relaxation, 2 runs (spin-polarised): 21 s (8 atoms, 324 k-points, 4 steps) and 1.9 min (16 atoms, 288 k-points, 5 steps) on 4 vCPUs.", "r²SCAN single point with band energies (16 atoms, 288 k-points, bands at 128 k-points, spin-polarised): 75 s on 4 vCPUs (AMD EPYC 9R05).", "Together these used 50 vCPU-minutes."]}}